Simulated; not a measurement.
{"material": "amorphous Zn₀.₈Hf₀.₂O₁.₂ on GaN", "family": "amorphous insulators on GaN and silicon carbide", "design": {"channel": "GaN", "host": "Zn", "guest": "Hf", "share": 0.2, "nitrogen": 0}, "what": "one periodic stack of amorphous Zn₀.₈Hf₀.₂O₁.₂ and GaN(0001), with two interfaces", "formula": "Ga120Hf12Zn48H18N120O81", "method": "Quenched from the melt with the learned potential PET-MAD, and partly relaxed in r²SCAN with the channel's inner planes held. The barriers use this stack's line-up, HSE06 edges for the channel, and dielectric-dependent PBE0 edges for the vibrating glass. The channel is two mirrored halves, whose backs are capped with hydrogen and face each other across a gap.", "check_against_measurements": {"summary": "Barriers for holes were compared with 18 photoemission values from three groups, mostly of simple oxides on GaN. A change of insulator within one group's values was 0.63 eV off, against 1.03 eV for predicting no change, but among the metal oxides alone it was hardly better than predicting no change. Barriers for electrons failed the same check (1.6 eV off, no better than no change), and oxynitrides, the interface's own dipole and the other properties are unchecked.", "properties": {"barrier for holes": {"bar": "missed, with an error in a change of 0.63 eV, where 0.5 was allowed and predicting no change gives 1.03", "least_change_taken_as_resolved": "0.65 eV"}}, "failed": {"barrier for electrons": "an error in a change of 1.63 eV, against a bar of 0.50 and 1.60 for predicting no change"}}, "known_limit": "Against 12 measured cases on GaN and SiC, ten of this method's conduction edges were within about 0.8 eV, as often high as low. MgO's was about 3 eV too low, and that of an oxide of Al and Ti 1.5 eV too high. So a change in the barrier for electrons between insulators was no better than predicting none.", "caveats": ["By our own rule, a cell is partly crystallised if its cations' strongest Bragg peak is over half a perfect crystal's. Glassy ones have 0.15 to 0.4 of it, and some lie between.", "The hybrid's gaps of these glasses can miss those of real films by about 2 eV either way. Silica's is 9.9 eV against a measured 8.9 (Afanas'ev and Stesmans, 2000), and MgO's barriers on GaN are 2.3 eV for holes and 0.1 for electrons, against a measured 1.2 and 2.8 (Supardan and colleagues, 2019)."], "against_photoemission": "This very pair wasn't compared. In the check's ZnO on GaN, the barrier for holes is 0.71 eV below one group's measured value. This design may miss by another amount.", "quench_ps": 14.7, "partly_crystallised": false, "strongest_bragg_peak_of_the_cations": 0.27, "barriers_ev": {"electrons": -0.315, "holes": 1.166}, "r2scan_gap_at_one_k_point_ev": 2.149, "largest_force_left_ev_angstrom": 0.304, "structure_from_learned_potential": {"lattice_angstrom": [[9.567, 5.524, 0.0], [-9.567, 5.524, 0.0], [0.0, 0.0, 48.979]], "sites_fractional": [["Ga", 0.0014, 0.4994, 0.5745], ["Ga", 0.1695, 0.8374, 0.573], ["Ga", 0.0025, 0.0021, 0.5715], ["Ga", 0.168, 0.3343, 0.572], ["Ga", 0.3338, 0.6713, 0.5739], ["Ga", 0.335, 0.1707, 0.5717], ["Ga", 0.5056, 0.5048, 0.5733], ["Ga", 0.6721, 0.8354, 0.5725], ["Ga", 0.4984, 0.0007, 0.5718], ["Ga", 0.6663, 0.3377, 0.5723], ["Ga", 0.8381, 0.6706, 0.5735], ["Ga", 0.8302, 0.1674, 0.5719], ["N", 0.1671, 0.6676, 0.5609], ["N", 0.3338, 0.0027, 0.5591], ["N", 0.1681, 0.1696, 0.559], ["N", 0.3358, 0.5051, 0.5607], ["N", 0.5009, 0.8334, 0.5601], ["N", 0.5014, 0.3379, 0.5591], ["N", 0.6714, 0.6685, 0.5598], ["N", 0.8359, 0.0039, 0.5591], ["N", 0.6647, 0.1693, 0.5594], ["N", 0.8366, 0.502, 0.5603], ["N", 0.0032, 0.8354, 0.5592], ["N", 0.0003, 0.3339, 0.5599], ["Ga", 0.1666, 0.6665, 0.5204], ["Ga", 0.3332, 0.0002, 0.5196], ["Ga", 0.1669, 0.167, 0.5195], ["Ga", 0.3341, 0.501, 0.5203], ["Ga", 0.5, 0.8329, 0.52], ["Ga", 0.5004, 0.3341, 0.5197], ["Ga", 0.6675, 0.6666, 0.52], ["Ga", 0.8337, 0.0004, 0.5196], ["Ga", 0.6663, 0.1672, 0.5197], ["Ga", 0.8341, 0.5005, 0.5203], ["Ga", 0.0004, 0.8333, 0.5198], ["Ga", 0.0, 0.3337, 0.52], ["N", 0.0, 0.5, 0.5068], ["N", 0.1667, 0.8333, 0.5068], ["N", 0.0, 0.0, 0.5068], ["N", 0.1667, 0.3333, 0.5068], ["N", 0.3333, 0.6667, 0.5068], ["N", 0.3333, 0.1667, 0.5068], ["N", 0.5, 0.5, 0.5068], ["N", 0.6667, 0.8333, 0.5068], ["N", 0.5, 0.0, 0.5068], ["N", 0.6667, 0.3333, 0.5068], ["N", 0.8333, 0.6667, 0.5068], ["N", 0.8333, 0.1667, 0.5068], ["Ga", 0.0, 0.5, 0.4668], ["Ga", 0.1667, 0.8333, 0.4668], ["Ga", 0.0, 0.0, 0.4668], ["Ga", 0.1667, 0.3333, 0.4668], ["Ga", 0.3333, 0.6667, 0.4668], ["Ga", 0.3333, 0.1667, 0.4668], ["Ga", 0.5, 0.5, 0.4668], ["Ga", 0.6667, 0.8333, 0.4668], ["Ga", 0.5, 0.0, 0.4668], ["Ga", 0.6667, 0.3333, 0.4668], ["Ga", 0.8333, 0.6667, 0.4668], ["Ga", 0.8333, 0.1667, 0.4668], ["N", 0.1667, 0.6667, 0.4537], ["N", 0.3333, 1.0, 0.4537], ["N", 0.1667, 0.1667, 0.4537], ["N", 0.3333, 0.5, 0.4537], ["N", 0.5, 0.8333, 0.4537], ["N", 0.5, 0.3333, 0.4537], ["N", 0.6667, 0.6667, 0.4537], ["N", 0.8333, 1.0, 0.4537], ["N", 0.6667, 0.1667, 0.4537], ["N", 0.8333, 0.5, 0.4537], ["N", 0.0, 0.8333, 0.4537], ["N", 1.0, 0.3333, 0.4537], ["Ga", 0.1667, 0.6667, 0.4138], ["Ga", 0.3333, 1.0, 0.4138], ["Ga", 0.1667, 0.1667, 0.4138], ["Ga", 0.3333, 0.5, 0.4138], ["Ga", 0.5, 0.8333, 0.4138], ["Ga", 0.5, 0.3333, 0.4138], ["Ga", 0.6667, 0.6667, 0.4138], ["Ga", 0.8333, 1.0, 0.4138], ["Ga", 0.6667, 0.1667, 0.4138], ["Ga", 0.8333, 0.5, 0.4138], ["Ga", 0.0, 0.8333, 0.4138], ["Ga", 1.0, 0.3333, 0.4138], ["N", 0.0, 0.5, 0.4007], ["N", 0.1667, 0.8333, 0.4007], ["N", 0.0, 0.0, 0.4007], ["N", 0.1667, 0.3333, 0.4007], ["N", 0.3333, 0.6667, 0.4007], ["N", 0.3333, 0.1667, 0.4007], ["N", 0.5, 0.5, 0.4007], ["N", 0.6667, 0.8333, 0.4007], ["N", 0.5, 0.0, 0.4007], ["N", 0.6667, 0.3333, 0.4007], ["N", 0.8333, 0.6667, 0.4007], ["N", 0.8333, 0.1667, 0.4007], ["Ga", 0.0, 0.5, 0.3607], ["Ga", 0.1667, 0.8333, 0.3607], ["Ga", 0.0, 0.0, 0.3607], ["Ga", 0.1667, 0.3333, 0.3607], ["Ga", 0.3333, 0.6667, 0.3607], ["Ga", 0.3333, 0.1667, 0.3607], ["Ga", 0.5, 0.5, 0.3607], ["Ga", 0.6667, 0.8333, 0.3607], ["Ga", 0.5, 0.0, 0.3607], ["Ga", 0.6667, 0.3333, 0.3607], ["Ga", 0.8333, 0.6667, 0.3607], ["Ga", 0.8333, 0.1667, 0.3607], ["N", 0.1667, 0.6667, 0.3477], ["N", 0.3333, 1.0, 0.3477], ["N", 0.1667, 0.1667, 0.3477], ["N", 0.3333, 0.5, 0.3477], ["N", 0.5, 0.8333, 0.3477], ["N", 0.5, 0.3333, 0.3477], ["N", 0.6667, 0.6667, 0.3477], ["N", 0.8333, 1.0, 0.3477], ["N", 0.6667, 0.1667, 0.3477], ["N", 0.8333, 0.5, 0.3477], ["N", 0.0, 0.8333, 0.3477], ["N", 1.0, 0.3333, 0.3477], ["H", 0.3333, 1.0, 0.3268], ["H", 0.1667, 0.1667, 0.3268], ["H", 0.3333, 0.5, 0.3268], ["H", 0.5, 0.8333, 0.3268], ["H", 0.6667, 0.6667, 0.3268], ["H", 0.6667, 0.1667, 0.3268], ["H", 0.8333, 0.5, 0.3268], ["H", 0.0, 0.8333, 0.3268], ["H", 1.0, 0.3333, 0.3268], ["Ga", 0.0018, 0.503, 0.9986], ["Ga", 0.1686, 0.8375, 0.9967], ["Ga", 0.0045, 0.0036, 0.0031], ["Ga", 0.1712, 0.3408, 0.0001], ["Ga", 0.3407, 0.674, 0.9989], ["Ga", 0.3342, 0.1709, 0.0009], ["Ga", 0.505, 0.5057, 0.002], ["Ga", 0.6718, 0.8384, 0.9997], ["Ga", 0.5017, 0.0016, 0.0007], ["Ga", 0.664, 0.3337, 0.0004], ["Ga", 0.8375, 0.6723, 0.9999], ["Ga", 0.8343, 0.1727, 0.0009], ["N", 0.169, 0.671, 0.0111], ["N", 0.3329, 0.0019, 0.0124], ["N", 0.1706, 0.1742, 0.0137], ["N", 0.3377, 0.507, 0.0136], ["N", 0.5055, 0.8376, 0.0132], ["N", 0.5014, 0.3364, 0.014], ["N", 0.6719, 0.673, 0.0134], ["N", 0.8353, 0.0053, 0.0134], ["N", 0.6666, 0.1691, 0.0138], ["N", 0.834, 0.502, 0.0118], ["N", 0.0047, 0.8348, 0.0137], ["N", 0.0034, 0.3384, 0.0129], ["Ga", 0.1671, 0.6678, 0.0518], ["Ga", 0.3324, 0.9994, 0.0525], ["Ga", 0.1678, 0.1684, 0.0534], ["Ga", 0.3339, 0.5012, 0.0531], ["Ga", 0.5007, 0.8335, 0.0529], ["Ga", 0.5003, 0.3334, 0.0534], ["Ga", 0.6679, 0.6681, 0.0531], ["Ga", 0.8329, 0.0003, 0.0531], ["Ga", 0.6665, 0.1668, 0.0532], ["Ga", 0.8336, 0.5003, 0.0524], ["Ga", 0.0012, 0.8328, 0.053], ["Ga", 0.0008, 0.3342, 0.0528], ["N", 0.0, 0.5, 0.0661], ["N", 0.1667, 0.8333, 0.0661], ["N", 0.0, 0.0, 0.0661], ["N", 0.1667, 0.3333, 0.0661], ["N", 0.3333, 0.6667, 0.0661], ["N", 0.3333, 0.1667, 0.0661], ["N", 0.5, 0.5, 0.0661], ["N", 0.6667, 0.8333, 0.0661], ["N", 0.5, 0.0, 0.0661], ["N", 0.6667, 0.3333, 0.0661], ["N", 0.8333, 0.6667, 0.0661], ["N", 0.8333, 0.1667, 0.0661], ["Ga", 0.0, 0.5, 0.1061], ["Ga", 0.1667, 0.8333, 0.1061], ["Ga", 0.0, 0.0, 0.1061], ["Ga", 0.1667, 0.3333, 0.1061], ["Ga", 0.3333, 0.6667, 0.1061], ["Ga", 0.3333, 0.1667, 0.1061], ["Ga", 0.5, 0.5, 0.1061], ["Ga", 0.6667, 0.8333, 0.1061], ["Ga", 0.5, 0.0, 0.1061], ["Ga", 0.6667, 0.3333, 0.1061], ["Ga", 0.8333, 0.6667, 0.1061], ["Ga", 0.8333, 0.1667, 0.1061], ["N", 0.1667, 0.6667, 0.1191], ["N", 0.3333, 1.0, 0.1191], ["N", 0.1667, 0.1667, 0.1191], ["N", 0.3333, 0.5, 0.1191], ["N", 0.5, 0.8333, 0.1191], ["N", 0.5, 0.3333, 0.1191], ["N", 0.6667, 0.6667, 0.1191], ["N", 0.8333, 1.0, 0.1191], ["N", 0.6667, 0.1667, 0.1191], ["N", 0.8333, 0.5, 0.1191], ["N", 0.0, 0.8333, 0.1191], ["N", 1.0, 0.3333, 0.1191], ["Ga", 0.1667, 0.6667, 0.1591], ["Ga", 0.3333, 1.0, 0.1591], ["Ga", 0.1667, 0.1667, 0.1591], ["Ga", 0.3333, 0.5, 0.1591], ["Ga", 0.5, 0.8333, 0.1591], ["Ga", 0.5, 0.3333, 0.1591], ["Ga", 0.6667, 0.6667, 0.1591], ["Ga", 0.8333, 1.0, 0.1591], ["Ga", 0.6667, 0.1667, 0.1591], ["Ga", 0.8333, 0.5, 0.1591], ["Ga", 0.0, 0.8333, 0.1591], ["Ga", 1.0, 0.3333, 0.1591], ["N", 0.0, 0.5, 0.1721], ["N", 0.1667, 0.8333, 0.1721], ["N", 0.0, 0.0, 0.1721], ["N", 0.1667, 0.3333, 0.1721], ["N", 0.3333, 0.6667, 0.1721], ["N", 0.3333, 0.1667, 0.1721], ["N", 0.5, 0.5, 0.1721], ["N", 0.6667, 0.8333, 0.1721], ["N", 0.5, 0.0, 0.1721], ["N", 0.6667, 0.3333, 0.1721], ["N", 0.8333, 0.6667, 0.1721], ["N", 0.8333, 0.1667, 0.1721], ["Ga", 0.0, 0.5, 0.2121], ["Ga", 0.1667, 0.8333, 0.2121], ["Ga", 0.0, 0.0, 0.2121], ["Ga", 0.1667, 0.3333, 0.2121], ["Ga", 0.3333, 0.6667, 0.2121], ["Ga", 0.3333, 0.1667, 0.2121], ["Ga", 0.5, 0.5, 0.2121], ["Ga", 0.6667, 0.8333, 0.2121], ["Ga", 0.5, 0.0, 0.2121], ["Ga", 0.6667, 0.3333, 0.2121], ["Ga", 0.8333, 0.6667, 0.2121], ["Ga", 0.8333, 0.1667, 0.2121], ["N", 0.1667, 0.6667, 0.2252], ["N", 0.3333, 1.0, 0.2252], ["N", 0.1667, 0.1667, 0.2252], ["N", 0.3333, 0.5, 0.2252], ["N", 0.5, 0.8333, 0.2252], ["N", 0.5, 0.3333, 0.2252], ["N", 0.6667, 0.6667, 0.2252], ["N", 0.8333, 1.0, 0.2252], ["N", 0.6667, 0.1667, 0.2252], ["N", 0.8333, 0.5, 0.2252], ["N", 0.0, 0.8333, 0.2252], ["N", 1.0, 0.3333, 0.2252], ["H", 0.3333, 1.0, 0.246], ["H", 0.1667, 0.1667, 0.246], ["H", 0.3333, 0.5, 0.246], ["H", 0.5, 0.8333, 0.246], ["H", 0.6667, 0.6667, 0.246], ["H", 0.6667, 0.1667, 0.246], ["H", 0.8333, 0.5, 0.246], ["H", 0.0, 0.8333, 0.246], ["H", 1.0, 0.3333, 0.246], ["O", 0.6443, 0.1857, 0.9168], ["Zn", 0.2832, 0.1341, 0.6836], ["Zn", 0.1666, 0.1717, 0.6308], ["Zn", 0.3396, 0.503, 0.6218], ["O", 0.2531, 0.0601, 0.8061], ["O", 0.8135, 0.1672, 0.6099], ["Hf", 0.2736, 0.0018, 0.7681], ["Zn", 0.3458, 0.0307, 0.6297], ["O", 0.8706, 0.8335, 0.7501], ["O", 0.9337, 0.7961, 0.855], ["O", 0.7739, 0.5262, 0.7518], ["O", 0.1826, 0.0178, 0.6521], ["O", 0.7022, 0.6533, 0.8079], ["O", 0.6608, 0.345, 0.6105], ["O", 0.7187, 0.2082, 0.8626], ["Zn", 0.6625, 0.6693, 0.9437], ["Zn", 0.9571, 0.5599, 0.6822], ["O", 0.4846, 0.5374, 0.9138], ["Hf", 0.325, 0.5201, 0.8898], ["Zn", 0.106, 0.5358, 0.8476], ["O", 0.3713, 0.3196, 0.6608], ["Hf", 0.5548, 0.0365, 0.8823], ["Zn", 0.7043, 0.8021, 0.722], ["O", 0.8775, 0.8684, 0.6594], ["Zn", 0.5783, 0.5327, 0.8367], ["O", 0.8302, 0.993, 0.7127], ["O", 0.6086, 0.9164, 0.907], ["O", 0.3541, 0.6895, 0.9614], ["O", 0.8297, 0.1795, 0.963], ["O", 0.9959, 0.4845, 0.9603], ["O", 0.0858, 0.6251, 0.71], ["O", 0.6842, 0.5094, 0.8667], ["O", 0.9673, 0.6472, 0.7932], ["O", 0.4573, 0.1557, 0.8588], ["O", 0.4592, 0.8803, 0.8569], ["Hf", 0.7433, 0.8132, 0.782], ["O", 0.3238, 0.4778, 0.7138], ["Hf", 0.011, 0.8425, 0.6351], ["Zn", 0.0072, 0.0134, 0.7335], ["Zn", 0.4916, 0.3399, 0.6287], ["O", 0.6835, 0.8472, 0.6093], ["Zn", 0.5013, 0.9312, 0.765], ["Zn", 0.3966, 0.63, 0.7397], ["Zn", 0.6363, 0.3009, 0.6807], ["O", 0.5889, 0.3666, 0.8156], ["Zn", 0.6502, 0.3267, 0.8513], ["O", 0.504, 0.5068, 0.6112], ["O", 0.131, 0.3937, 0.8667], ["Zn", 0.4231, 0.1845, 0.8209], ["Zn", 0.7694, 0.9016, 0.8967], ["O", 0.1513, 0.8469, 0.9587], ["Zn", 0.8098, 0.1577, 0.7154], ["O", 0.4904, 0.9939, 0.6096], ["O", 0.7993, 0.473, 0.9121], ["O", 0.5219, 0.147, 0.6547], ["Zn", 0.1573, 0.6845, 0.7849], ["O", 0.9646, 0.0282, 0.9175], ["Zn", 0.9472, 0.702, 0.7544], ["Hf", 0.479, 0.1363, 0.94], ["Zn", 0.5115, 0.1809, 0.7266], ["O", 0.5432, 0.3542, 0.7095], ["Hf", 0.9883, 0.852, 0.9403], ["O", 0.3325, 0.8646, 0.7901], ["O", 0.5196, 0.5072, 0.9644], ["O", 0.1595, 0.1467, 0.8657], ["Hf", 0.3585, 0.3628, 0.9422], ["O", 0.4074, 0.4933, 0.8541], ["Zn", 0.45, 0.4557, 0.6892], ["Zn", 0.8666, 0.3609, 0.8812], ["Zn", 0.1019, 0.1065, 0.7951], ["O", 0.1721, 0.3391, 0.6104], ["Zn", 0.5175, 0.8478, 0.9433], ["Hf", 0.2648, 0.8223, 0.7103], ["Zn", 0.8412, 0.504, 0.6268], ["O", 0.3241, 0.0273, 0.7118], ["O", 0.9896, 0.2963, 0.7258], ["O", 0.0051, 0.997, 0.609], ["Hf", 0.8876, 0.655, 0.8848], ["O", 0.9988, 0.4841, 0.6125], ["O", 0.7956, 0.7462, 0.9107], ["Zn", 0.1621, 0.3051, 0.7143], ["Zn", 0.2337, 0.7973, 0.9177], ["Zn", 0.5227, 0.8452, 0.6252], ["Zn", 0.6329, 0.5302, 0.7303], ["Zn", 0.7219, 0.49, 0.7888], ["Zn", 0.3739, 0.8204, 0.8247], ["Zn", 0.993, 0.318, 0.627], ["O", 0.4894, 0.9926, 0.963], ["O", 0.2506, 0.6312, 0.9088], ["O", 0.0057, 0.0035, 0.9661], ["O", 0.211, 0.5628, 0.7623], ["Zn", 0.9252, 0.7461, 0.8185], ["O", 0.8722, 0.0489, 0.8686], ["Zn", 0.9711, 0.9837, 0.8469], ["O", 0.3788, 0.9899, 0.9086], ["O", 0.6829, 0.8479, 0.9609], ["O", 0.9611, 0.5429, 0.8642], ["O", 0.4794, 0.1032, 0.762], ["Zn", 0.5301, 0.9949, 0.6766], ["O", 0.6423, 0.1446, 0.7045], ["O", 0.6261, 0.6442, 0.6952], ["Hf", 0.0271, 0.1956, 0.8921], ["O", 0.3354, 0.1808, 0.6091], ["O", 0.1587, 0.0918, 0.7584], ["Zn", 0.6819, 0.7809, 0.6672], ["O", 0.8053, 0.4284, 0.6637], ["O", 0.0462, 0.7044, 0.6554], ["O", 0.8417, 0.6954, 0.9622], ["O", 0.1761, 0.2953, 0.8067], ["Zn", 0.6034, 0.4431, 0.9027], ["O", 0.1201, 0.1271, 0.7022], ["O", 0.1826, 0.8512, 0.6107], ["O", 0.0572, 0.7827, 0.9075], ["O", 0.4355, 0.2693, 0.9135], ["Zn", 0.0761, 0.4852, 0.7333], ["O", 0.3508, 0.1948, 0.9628], ["Zn", 0.6519, 0.171, 0.625], ["Zn", 0.8612, 0.0368, 0.9503], ["O", 0.6307, 0.9161, 0.6586], ["O", 0.9266, 0.9377, 0.8064], ["Zn", 0.32, 0.1514, 0.8825], ["O", 0.5872, 0.6688, 0.7514], ["O", 0.9346, 0.2933, 0.9105], ["O", 0.868, 0.6782, 0.6107], ["O", 0.3377, 0.6763, 0.6145], ["O", 0.6486, 0.9171, 0.7805], ["Zn", 0.217, 0.7304, 0.6378], ["Zn", 0.2069, 0.4624, 0.7936], ["Hf", 0.8198, 0.3339, 0.9392], ["O", 0.2037, 0.3719, 0.9627], ["O", 0.1481, 0.8177, 0.7483], ["O", 0.3332, 0.8323, 0.6718], ["Zn", 0.9537, 0.0475, 0.6793], ["O", 0.6511, 0.305, 0.9627], ["O", 0.9918, 0.1727, 0.6495], ["Zn", 0.1827, 0.5351, 0.9465], ["Zn", 0.8388, 0.0087, 0.627], ["Zn", 0.2336, 0.3215, 0.8432], ["O", 0.2246, 0.614, 0.8183], ["O", 0.2259, 0.3378, 0.9098], ["O", 0.4137, 0.8146, 0.7312]]}, "structure_after_r2scan": {"lattice_angstrom": [[9.567, 5.524, 0.0], [-9.567, 5.524, 0.0], [0.0, 0.0, 48.979]], "sites_fractional": [["Ga", 0.0025, 0.4997, 0.5748], ["Ga", 0.1691, 0.8368, 0.573], ["Ga", 0.0024, 0.0008, 0.5722], ["Ga", 0.1681, 0.3332, 0.5724], ["Ga", 0.3341, 0.6672, 0.5744], ["Ga", 0.3345, 0.1699, 0.5723], ["Ga", 0.505, 0.5056, 0.5723], ["Ga", 0.6716, 0.8352, 0.5724], ["Ga", 0.4974, 0.998, 0.5721], ["Ga", 0.6653, 0.3365, 0.5724], ["Ga", 0.8372, 0.6694, 0.5736], ["Ga", 0.8299, 0.1671, 0.572], ["N", 0.1681, 0.6672, 0.5611], ["N", 0.3338, 0.0023, 0.5594], ["N", 0.1677, 0.1679, 0.5593], ["N", 0.3343, 0.5029, 0.5602], ["N", 0.4997, 0.8313, 0.5602], ["N", 0.5009, 0.3367, 0.5592], ["N", 0.6727, 0.6698, 0.5595], ["N", 0.8367, 0.0041, 0.5594], ["N", 0.6637, 0.1677, 0.5597], ["N", 0.8367, 0.501, 0.5606], ["N", 0.0024, 0.8343, 0.5594], ["N", 0.0003, 0.3341, 0.5602], ["Ga", 0.1669, 0.6665, 0.5206], ["Ga", 0.3332, 0.0003, 0.5198], ["Ga", 0.1667, 0.1668, 0.5197], ["Ga", 0.3336, 0.5008, 0.5202], ["Ga", 0.4996, 0.8325, 0.5201], ["Ga", 0.5001, 0.3337, 0.5197], ["Ga", 0.668, 0.6671, 0.5199], ["Ga", 0.834, 0.0006, 0.5198], ["Ga", 0.6661, 0.1669, 0.5198], ["Ga", 0.8342, 0.5005, 0.5204], ["Ga", 0.0002, 0.8332, 0.5199], ["Ga", 0.0001, 0.3338, 0.5202], ["N", 0.0, 0.5, 0.5068], ["N", 0.1667, 0.8333, 0.5068], ["N", 0.0, 0.0, 0.5068], ["N", 0.1667, 0.3333, 0.5068], ["N", 0.3333, 0.6667, 0.5068], ["N", 0.3333, 0.1667, 0.5068], ["N", 0.5, 0.5, 0.5068], ["N", 0.6667, 0.8333, 0.5068], ["N", 0.5, 0.0, 0.5068], ["N", 0.6667, 0.3333, 0.5068], ["N", 0.8333, 0.6667, 0.5068], ["N", 0.8333, 0.1667, 0.5068], ["Ga", 0.0, 0.5, 0.4668], ["Ga", 0.1667, 0.8333, 0.4668], ["Ga", 0.0, 0.0, 0.4668], ["Ga", 0.1667, 0.3333, 0.4668], ["Ga", 0.3333, 0.6667, 0.4668], ["Ga", 0.3333, 0.1667, 0.4668], ["Ga", 0.5, 0.5, 0.4668], ["Ga", 0.6667, 0.8333, 0.4668], ["Ga", 0.5, 0.0, 0.4668], ["Ga", 0.6667, 0.3333, 0.4668], ["Ga", 0.8333, 0.6667, 0.4668], ["Ga", 0.8333, 0.1667, 0.4668], ["N", 0.1667, 0.6667, 0.4537], ["N", 0.3333, 1.0, 0.4537], ["N", 0.1667, 0.1667, 0.4537], ["N", 0.3333, 0.5, 0.4537], ["N", 0.5, 0.8333, 0.4537], ["N", 0.5, 0.3333, 0.4537], ["N", 0.6667, 0.6667, 0.4537], ["N", 0.8333, 1.0, 0.4537], ["N", 0.6667, 0.1667, 0.4537], ["N", 0.8333, 0.5, 0.4537], ["N", 0.0, 0.8333, 0.4537], ["N", 1.0, 0.3333, 0.4537], ["Ga", 0.1667, 0.6667, 0.4138], ["Ga", 0.3333, 1.0, 0.4138], ["Ga", 0.1667, 0.1667, 0.4138], ["Ga", 0.3333, 0.5, 0.4138], ["Ga", 0.5, 0.8333, 0.4138], ["Ga", 0.5, 0.3333, 0.4138], ["Ga", 0.6667, 0.6667, 0.4138], ["Ga", 0.8333, 1.0, 0.4138], ["Ga", 0.6667, 0.1667, 0.4138], ["Ga", 0.8333, 0.5, 0.4138], ["Ga", 0.0, 0.8333, 0.4138], ["Ga", 1.0, 0.3333, 0.4138], ["N", 0.0, 0.5, 0.4007], ["N", 0.1667, 0.8333, 0.4007], ["N", 0.0, 0.0, 0.4007], ["N", 0.1667, 0.3333, 0.4007], ["N", 0.3333, 0.6667, 0.4007], ["N", 0.3333, 0.1667, 0.4007], ["N", 0.5, 0.5, 0.4007], ["N", 0.6667, 0.8333, 0.4007], ["N", 0.5, 0.0, 0.4007], ["N", 0.6667, 0.3333, 0.4007], ["N", 0.8333, 0.6667, 0.4007], ["N", 0.8333, 0.1667, 0.4007], ["Ga", 0.0, 0.5, 0.3607], ["Ga", 0.1667, 0.8333, 0.3607], ["Ga", 0.0, 0.0, 0.3607], ["Ga", 0.1667, 0.3333, 0.3607], ["Ga", 0.3333, 0.6667, 0.3607], ["Ga", 0.3333, 0.1667, 0.3607], ["Ga", 0.5, 0.5, 0.3607], ["Ga", 0.6667, 0.8333, 0.3607], ["Ga", 0.5, 0.0, 0.3607], ["Ga", 0.6667, 0.3333, 0.3607], ["Ga", 0.8333, 0.6667, 0.3607], ["Ga", 0.8333, 0.1667, 0.3607], ["N", 0.1667, 0.6667, 0.3477], ["N", 0.3333, 1.0, 0.3477], ["N", 0.1667, 0.1667, 0.3477], ["N", 0.3333, 0.5, 0.3477], ["N", 0.5, 0.8333, 0.3477], ["N", 0.5, 0.3333, 0.3477], ["N", 0.6667, 0.6667, 0.3477], ["N", 0.8333, 1.0, 0.3477], ["N", 0.6667, 0.1667, 0.3477], ["N", 0.8333, 0.5, 0.3477], ["N", 0.0, 0.8333, 0.3477], ["N", 1.0, 0.3333, 0.3477], ["H", 0.3333, 1.0, 0.3268], ["H", 0.1667, 0.1667, 0.3268], ["H", 0.3333, 0.5, 0.3268], ["H", 0.5, 0.8333, 0.3268], ["H", 0.6667, 0.6667, 0.3268], ["H", 0.6667, 0.1667, 0.3268], ["H", 0.8333, 0.5, 0.3268], ["H", 0.0, 0.8333, 0.3268], ["H", 1.0, 0.3333, 0.3268], ["Ga", 0.9986, 0.4984, 0.9982], ["Ga", 0.165, 0.8341, 0.9974], ["Ga", 0.0018, 0.9992, 0.0031], ["Ga", 0.1691, 0.3369, 0.0002], ["Ga", 0.3369, 0.6695, 0.9988], ["Ga", 0.3323, 0.1667, 0.0011], ["Ga", 0.5016, 0.5011, 0.0015], ["Ga", 0.6683, 0.8334, 0.9996], ["Ga", 0.4989, 0.9972, 0.0007], ["Ga", 0.6612, 0.3287, 0.9999], ["Ga", 0.8347, 0.6681, 0.0002], ["Ga", 0.832, 0.1679, 0.0008], ["N", 0.1658, 0.6667, 0.0111], ["N", 0.3312, 0.9985, 0.0126], ["N", 0.1683, 0.1701, 0.0136], ["N", 0.3355, 0.5034, 0.0135], ["N", 0.5023, 0.8331, 0.0131], ["N", 0.4997, 0.3329, 0.0138], ["N", 0.6686, 0.6683, 0.0133], ["N", 0.8324, 0.0008, 0.0134], ["N", 0.6644, 0.165, 0.0136], ["N", 0.8313, 0.4973, 0.0116], ["N", 0.0012, 0.8308, 0.0141], ["N", 0.0011, 0.3345, 0.0128], ["Ga", 0.1665, 0.6669, 0.0518], ["Ga", 0.3323, 0.9991, 0.0526], ["Ga", 0.1674, 0.168, 0.0533], ["Ga", 0.3336, 0.5009, 0.053], ["Ga", 0.5002, 0.8329, 0.0528], ["Ga", 0.5003, 0.3333, 0.0533], ["Ga", 0.6673, 0.6674, 0.053], ["Ga", 0.8324, 0.9999, 0.0531], ["Ga", 0.6661, 0.1663, 0.0531], ["Ga", 0.8333, 0.4996, 0.0523], ["Ga", 0.0007, 0.8323, 0.0532], ["Ga", 0.0005, 0.3339, 0.0527], ["N", 0.0, 0.5, 0.0661], ["N", 0.1667, 0.8333, 0.0661], ["N", 0.0, 0.0, 0.0661], ["N", 0.1667, 0.3333, 0.0661], ["N", 0.3333, 0.6667, 0.0661], ["N", 0.3333, 0.1667, 0.0661], ["N", 0.5, 0.5, 0.0661], ["N", 0.6667, 0.8333, 0.0661], ["N", 0.5, 0.0, 0.0661], ["N", 0.6667, 0.3333, 0.0661], ["N", 0.8333, 0.6667, 0.0661], ["N", 0.8333, 0.1667, 0.0661], ["Ga", 0.0, 0.5, 0.1061], ["Ga", 0.1667, 0.8333, 0.1061], ["Ga", 0.0, 0.0, 0.1061], ["Ga", 0.1667, 0.3333, 0.1061], ["Ga", 0.3333, 0.6667, 0.1061], ["Ga", 0.3333, 0.1667, 0.1061], ["Ga", 0.5, 0.5, 0.1061], ["Ga", 0.6667, 0.8333, 0.1061], ["Ga", 0.5, 0.0, 0.1061], ["Ga", 0.6667, 0.3333, 0.1061], ["Ga", 0.8333, 0.6667, 0.1061], ["Ga", 0.8333, 0.1667, 0.1061], ["N", 0.1667, 0.6667, 0.1191], ["N", 0.3333, 1.0, 0.1191], ["N", 0.1667, 0.1667, 0.1191], ["N", 0.3333, 0.5, 0.1191], ["N", 0.5, 0.8333, 0.1191], ["N", 0.5, 0.3333, 0.1191], ["N", 0.6667, 0.6667, 0.1191], ["N", 0.8333, 1.0, 0.1191], ["N", 0.6667, 0.1667, 0.1191], ["N", 0.8333, 0.5, 0.1191], ["N", 0.0, 0.8333, 0.1191], ["N", 1.0, 0.3333, 0.1191], ["Ga", 0.1667, 0.6667, 0.1591], ["Ga", 0.3333, 1.0, 0.1591], ["Ga", 0.1667, 0.1667, 0.1591], ["Ga", 0.3333, 0.5, 0.1591], ["Ga", 0.5, 0.8333, 0.1591], ["Ga", 0.5, 0.3333, 0.1591], ["Ga", 0.6667, 0.6667, 0.1591], ["Ga", 0.8333, 1.0, 0.1591], ["Ga", 0.6667, 0.1667, 0.1591], ["Ga", 0.8333, 0.5, 0.1591], ["Ga", 0.0, 0.8333, 0.1591], ["Ga", 1.0, 0.3333, 0.1591], ["N", 0.0, 0.5, 0.1721], ["N", 0.1667, 0.8333, 0.1721], ["N", 0.0, 0.0, 0.1721], ["N", 0.1667, 0.3333, 0.1721], ["N", 0.3333, 0.6667, 0.1721], ["N", 0.3333, 0.1667, 0.1721], ["N", 0.5, 0.5, 0.1721], ["N", 0.6667, 0.8333, 0.1721], ["N", 0.5, 0.0, 0.1721], ["N", 0.6667, 0.3333, 0.1721], ["N", 0.8333, 0.6667, 0.1721], ["N", 0.8333, 0.1667, 0.1721], ["Ga", 0.0, 0.5, 0.2121], ["Ga", 0.1667, 0.8333, 0.2121], ["Ga", 0.0, 0.0, 0.2121], ["Ga", 0.1667, 0.3333, 0.2121], ["Ga", 0.3333, 0.6667, 0.2121], ["Ga", 0.3333, 0.1667, 0.2121], ["Ga", 0.5, 0.5, 0.2121], ["Ga", 0.6667, 0.8333, 0.2121], ["Ga", 0.5, 0.0, 0.2121], ["Ga", 0.6667, 0.3333, 0.2121], ["Ga", 0.8333, 0.6667, 0.2121], ["Ga", 0.8333, 0.1667, 0.2121], ["N", 0.1667, 0.6667, 0.2252], ["N", 0.3333, 1.0, 0.2252], ["N", 0.1667, 0.1667, 0.2252], ["N", 0.3333, 0.5, 0.2252], ["N", 0.5, 0.8333, 0.2252], ["N", 0.5, 0.3333, 0.2252], ["N", 0.6667, 0.6667, 0.2252], ["N", 0.8333, 1.0, 0.2252], ["N", 0.6667, 0.1667, 0.2252], ["N", 0.8333, 0.5, 0.2252], ["N", 0.0, 0.8333, 0.2252], ["N", 1.0, 0.3333, 0.2252], ["H", 0.3333, 1.0, 0.246], ["H", 0.1667, 0.1667, 0.246], ["H", 0.3333, 0.5, 0.246], ["H", 0.5, 0.8333, 0.246], ["H", 0.6667, 0.6667, 0.246], ["H", 0.6667, 0.1667, 0.246], ["H", 0.8333, 0.5, 0.246], ["H", 0.0, 0.8333, 0.246], ["H", 1.0, 0.3333, 0.246], ["O", 0.6346, 0.167, 0.9162], ["Zn", 0.2252, 0.0303, 0.6892], ["Zn", 0.1743, 0.1803, 0.6341], ["Zn", 0.3433, 0.492, 0.6264], ["O", 0.23, 0.0235, 0.8026], ["O", 0.8149, 0.1705, 0.6101], ["Hf", 0.257, 0.9715, 0.7643], ["Zn", 0.3463, 0.0264, 0.6299], ["O", 0.8616, 0.7951, 0.7527], ["O", 0.9192, 0.7711, 0.8544], ["O", 0.7449, 0.4921, 0.7514], ["O", 0.1853, 0.0158, 0.6523], ["O", 0.6894, 0.6278, 0.8076], ["O", 0.6604, 0.3427, 0.6108], ["O", 0.7028, 0.1891, 0.8613], ["Zn", 0.6565, 0.6563, 0.9439], ["Zn", 0.9719, 0.5462, 0.6808], ["O", 0.4691, 0.5157, 0.9127], ["Hf", 0.3084, 0.4929, 0.8889], ["Zn", 0.0933, 0.5132, 0.8477], ["O", 0.3578, 0.3644, 0.6542], ["Hf", 0.5437, 0.0189, 0.8814], ["Zn", 0.6158, 0.79, 0.7238], ["O", 0.871, 0.8546, 0.6604], ["Zn", 0.5638, 0.513, 0.8366], ["O", 0.7916, 0.9537, 0.7128], ["O", 0.5926, 0.8961, 0.9063], ["O", 0.3454, 0.6785, 0.9612], ["O", 0.8236, 0.1678, 0.963], ["O", 0.9878, 0.4721, 0.9599], ["O", 0.1119, 0.5829, 0.7061], ["O", 0.6717, 0.4866, 0.8658], ["O", 0.9664, 0.6261, 0.7937], ["O", 0.4382, 0.1304, 0.8576], ["O", 0.4463, 0.8652, 0.8553], ["Hf", 0.7343, 0.7904, 0.7815], ["O", 0.2892, 0.4156, 0.7213], ["Hf", 0.0053, 0.8375, 0.6353], ["Zn", 0.9611, 0.9543, 0.7314], ["Zn", 0.4918, 0.3477, 0.6268], ["O", 0.6818, 0.8508, 0.6092], ["Zn", 0.5031, 0.9268, 0.7666], ["Zn", 0.3791, 0.578, 0.7466], ["Zn", 0.6343, 0.2945, 0.6811], ["O", 0.5541, 0.3359, 0.8148], ["Zn", 0.6267, 0.302, 0.8497], ["O", 0.5102, 0.5142, 0.6094], ["O", 0.1159, 0.3658, 0.8657], ["Zn", 0.393, 0.147, 0.8201], ["Zn", 0.7544, 0.8797, 0.8968], ["O", 0.1427, 0.8425, 0.9601], ["Zn", 0.8, 0.1354, 0.7198], ["O", 0.4888, 0.9892, 0.6101], ["O", 0.7861, 0.4539, 0.9117], ["O", 0.5229, 0.1422, 0.6554], ["Zn", 0.149, 0.6578, 0.7834], ["O", 0.9522, 0.0087, 0.9175], ["Zn", 0.9279, 0.659, 0.7561], ["Hf", 0.4718, 0.1235, 0.9397], ["Zn", 0.5088, 0.1749, 0.7277], ["O", 0.5249, 0.3366, 0.708], ["Hf", 0.9837, 0.8403, 0.9408], ["O", 0.3254, 0.8414, 0.7878], ["O", 0.5113, 0.496, 0.9638], ["O", 0.1448, 0.1192, 0.8661], ["Hf", 0.3493, 0.348, 0.9419], ["O", 0.3915, 0.4699, 0.8534], ["Zn", 0.4114, 0.4249, 0.6908], ["Zn", 0.8477, 0.3404, 0.8807], ["Zn", 0.0843, 0.0766, 0.7936], ["O", 0.1691, 0.3353, 0.6105], ["Zn", 0.5077, 0.8349, 0.9431], ["Hf", 0.2696, 0.783, 0.7121], ["Zn", 0.837, 0.4987, 0.6275], ["O", 0.3104, 0.9901, 0.7185], ["O", 0.9839, 0.2431, 0.7318], ["O", 0.0037, 0.9918, 0.6098], ["Hf", 0.8752, 0.6352, 0.8849], ["O", 0.0078, 0.4924, 0.6136], ["O", 0.7804, 0.7245, 0.9102], ["Zn", 0.157, 0.2227, 0.7299], ["Zn", 0.2262, 0.778, 0.9113], ["Zn", 0.5176, 0.8367, 0.6263], ["Zn", 0.6278, 0.5272, 0.7276], ["Zn", 0.6704, 0.4524, 0.7864], ["Zn", 0.3554, 0.7971, 0.8237], ["Zn", 0.9949, 0.3153, 0.6269], ["O", 0.481, 0.9807, 0.963], ["O", 0.2389, 0.6104, 0.9072], ["O", 0.9955, 0.9908, 0.9663], ["O", 0.1983, 0.5307, 0.7629], ["Zn", 0.91, 0.7151, 0.8182], ["O", 0.8561, 0.0256, 0.8684], ["Zn", 0.9528, 0.9575, 0.8467], ["O", 0.3658, 0.9759, 0.9071], ["O", 0.6736, 0.8358, 0.9608], ["O", 0.9527, 0.5248, 0.865], ["O", 0.4673, 0.0863, 0.7626], ["Zn", 0.5324, 0.9918, 0.6774], ["O", 0.6407, 0.137, 0.7066], ["O", 0.5852, 0.6268, 0.6978], ["Hf", 0.0129, 0.1731, 0.8917], ["O", 0.3371, 0.179, 0.6098], ["O", 0.1425, 0.0726, 0.7554], ["Zn", 0.6794, 0.7704, 0.6711], ["O", 0.8059, 0.423, 0.6645], ["O", 0.0491, 0.7031, 0.6565], ["O", 0.8353, 0.685, 0.9625], ["O", 0.1667, 0.2659, 0.8063], ["Zn", 0.5896, 0.4258, 0.9018], ["O", 0.0856, 0.0693, 0.7028], ["O", 0.1791, 0.8471, 0.6107], ["O", 0.0471, 0.7652, 0.9074], ["O", 0.4243, 0.2507, 0.9131], ["Zn", 0.1021, 0.4357, 0.7279], ["O", 0.3465, 0.1847, 0.963], ["Zn", 0.6494, 0.1674, 0.6251], ["Zn", 0.8511, 0.0218, 0.9502], ["O", 0.6247, 0.9031, 0.66], ["O", 0.9115, 0.9144, 0.8067], ["Zn", 0.304, 0.119, 0.8835], ["O", 0.5718, 0.6415, 0.7542], ["O", 0.921, 0.2736, 0.9095], ["O", 0.8677, 0.674, 0.611], ["O", 0.3345, 0.6663, 0.615], ["O", 0.6584, 0.9111, 0.7744], ["Zn", 0.1891, 0.6973, 0.6327], ["Zn", 0.1906, 0.4336, 0.7953], ["Hf", 0.8128, 0.3189, 0.9388], ["O", 0.1991, 0.3629, 0.9626], ["O", 0.1323, 0.7757, 0.7468], ["O", 0.3365, 0.8347, 0.6753], ["Zn", 0.9286, 0.0371, 0.68], ["O", 0.644, 0.2911, 0.9623], ["O", 0.985, 0.1648, 0.6503], ["Zn", 0.1761, 0.5247, 0.946], ["Zn", 0.8373, 0.007, 0.6267], ["Zn", 0.2212, 0.2912, 0.8433], ["O", 0.2143, 0.5912, 0.8185], ["O", 0.2104, 0.3132, 0.9098], ["O", 0.4293, 0.7824, 0.7311]]}, "definitions": "The barrier for holes is the channel's valence edge less the insulator's, and that for electrons is the insulator's conduction edge less the channel's. By our own rule, the glass's valence edge passes over one filled level for every 20 anions, which in oxides usually puts it 0.2 to 0.7 eV under the highest, and with nitrogen can put it further. Its conduction edge passes over up to as many empty levels that are spread over fewer than ten atoms.", "run_times": ["r²SCAN and HSE06 on the channel's crystal (4 atoms): 11 s on 16 vCPUs (Intel Xeon).", "melt, quench and vibrations of the glass with PET-MAD, 6 runs (132 atoms): 2,299 to 7,343 s each on 4 vCPUs (AMD EPYC).", "r²SCAN relaxation of the glass in the DFT code, 6 runs (132 atoms): 140 to 523 s each on 16 vCPUs (AMD EPYC, Intel Xeon).", "levels of the glass in the DFT code, once with HSE06 and twice with dielectric-dependent PBE0, 6 runs (132 atoms): 691 to 1,113 s each on 16 vCPUs (AMD EPYC, Intel Xeon).", "melt and quench of the insulator on the channel with PET-MAD, 10 runs (309 atoms): 831 to 2,383 s each on 16 vCPUs (AMD EPYC, Intel Xeon).", "r²SCAN relaxation of the stack in the DFT code, 10 runs (399 atoms): 593 to 1,968 s each on 16 vCPUs (AMD EPYC, Intel Xeon)."]}